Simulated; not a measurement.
{"formula": "Eu2AgGa7", "space_group": "P-4m2", "property": "electric field gradients and quadrupole couplings", "method": {"name": "r²SCAN", "program": "dft", "known_error": "In our tests on 74 crystals, none a known magnet or with a U, 83 quadrupole couplings lay typically 10% from the measured ones, but small ones can be far off, and in four salts with nearly degenerate d orbitals Fe's Mössbauer splittings were mostly 1.6 to 3 times too large."}, "notes": ["The gradients are for atoms at rest. Vzz is the tensor's principal value of largest size. A coupling is the size of eQVzz/h, for the isotope's tabulated quadrupole moment Q (Stone, IAEA, INDC(NDS)-0833, 2021). A site's number counts its element's sites in the structure's order.", "Spin–orbit coupling is left out, which can move the gradients at and beside Eu. In our tests it moved some heavy elements' by next to nothing, and Bi's in Bi₂Se₃ by over half.", "We haven't compared a gradient at Eu with measurement, so the known error doesn't cover it.", "The gradients are those of the magnetic state, whose order, uneven filling of the orbitals or slight distortion can give a site a gradient or an asymmetry that the structure's symmetry forbids. Where it makes a site's atoms differ, the largest is given. An NQR line leaves out the hyperfine field of that order, which would split it.", "The remaining notes are on the crystal's structure and ground state.", "r²SCAN puts Eu's filled 4f levels too high, which narrows the gap of a compound of divalent Eu or closes it, and its volume can be 5% too small.", "r²SCAN can choose the wrong magnetic order in a metal."], "caution": "Some of these results are doubtful; see the notes after them.", "values": {"sites": {"Eu": {"Vzz_1e21_V_per_m2": -3.85, "asymmetry": 0.93, "isotope": "151Eu", "quadrupole_coupling_size_MHz": 84.2, "highest_NQR_line_MHz": 22.5}, "Ag": {"Vzz_1e21_V_per_m2": -5.29, "asymmetry": 0.0}, "Ga1": {"Vzz_1e21_V_per_m2": -4.26, "asymmetry": 0.0, "Vzz_axis": "along c", "isotope": "69Ga", "quadrupole_coupling_size_MHz": 17.6, "highest_NQR_line_MHz": 8.81}, "Ga2": {"Vzz_1e21_V_per_m2": -6.01, "asymmetry": 0.0, "Vzz_axis": "along c", "isotope": "69Ga", "quadrupole_coupling_size_MHz": 24.9, "highest_NQR_line_MHz": 12.4}, "Ga3": {"Vzz_1e21_V_per_m2": -6.34, "asymmetry": 0.0, "Vzz_axis": "along c", "isotope": "69Ga", "quadrupole_coupling_size_MHz": 26.2, "highest_NQR_line_MHz": 13.1}, "Ga4": {"Vzz_1e21_V_per_m2": -1.73, "asymmetry": 0.28, "Vzz_axis": "along c (towards a neighbouring Ga)", "isotope": "69Ga", "quadrupole_coupling_size_MHz": 7.13, "highest_NQR_line_MHz": 3.62}, "Ga5": {"Vzz_1e21_V_per_m2": 1.06, "asymmetry": 0.98, "isotope": "69Ga", "quadrupole_coupling_size_MHz": 4.39, "highest_NQR_line_MHz": 2.52}}}, "structure": {"cell": {"a": 4.329, "c": 10.766}, "sites": [["Eu", "2g", 0, 0.5, 0.2541], ["Ag", "1a", 0, 0, 0], ["Ga", "1b", 0.5, 0.5, 0], ["Ga", "1c", 0.5, 0.5, 0.5], ["Ga", "1d", 0, 0, 0.5], ["Ga", "2g", 0, 0.5, 0.6344], ["Ga", "2g", 0, 0.5, 0.8646]], "relaxed_in": "r²SCAN", "starting_structure": "a calculated one from the Materials Project"}, "ground_state": {"method": "r²SCAN", "program": "dft", "energy_above_hull_meV_per_atom": 0, "magnetic_order": "antiferromagnetic", "kind_of_order_is_decided_in_this_method": false}, "notes_on_the_results": {"notes": ["By Löwdin's projections, Ga1's p orbital along the axis of Vzz holds 0.78 electrons, and the two across it 0.72 each on average; Ga2's p orbital along the axis of Vzz holds 0.77 electrons, and the two across it 0.62 each on average; Ga3's p orbital along the axis of Vzz holds 0.77 electrons, and the two across it 0.61 each on average. These counts move charge from anions to cations, so they compare only between sites with like neighbours, and to about 0.03 electron. In our tests an imbalance of under 0.2 electron followed the gradient poorly.", "At Eu and Ag, a coarser mesh of k-points may change the gradient by up to a quarter, or by 0.04 × 10²¹ V/m² where it is small.", "Where the asymmetry is near 1, Vzz's sign and axis say little.", "The remaining notes are on the crystal's structure and ground state.", "The magnetic order is undecided, since the lowest states are too close to rank with confidence."]}, "run_times": {"this_property": ["r²SCAN single point with electric field gradients, 2 runs (10 atoms, spin-polarised): 3.4 min (968 k-points) and 3.6 min (1,960 k-points) on 16 vCPUs (Intel Xeon).", "r²SCAN single point (10 atoms, 432 k-points, spin-polarised): 88 s on 16 vCPUs (Intel Xeon).", "Together these used 2.3 vCPU-hours."]}}